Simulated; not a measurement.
{"formula": "La3YN4", "space_group": "Pm-3m", "property": "orbital make-up of the electronic states", "method": {"name": "r²SCAN, with Löwdin's projections of the states", "program": "our DFT code", "known_error": "In our tests on 61 crystals, our DFT code and VASP agreed within 0.05 eV on a centre and 1 point on a share nine times in ten, but another choice of orbitals often changes a share by 10 to 60% of itself, and typically moves a centre by 0.1 eV, or by 0.3 for an early metal's d and 0.7 for a metal's p."}, "notes": ["Our DFT code projects the states on free atoms' orbitals, made orthogonal by Löwdin's method, and our own script averages over energy, so counts and shares are approximate.", "A shell's centre is the mean energy of the middle 80% of its filled states, over all its element's atoms, and its marks are the means around their 10% and 90% points. Its count includes its share of the bonds, so a formally empty shell has one too.", "What a shell has below the lowest energy that is counted, as in the 2s bands of N, O and F, is left out, so its count can be short.", "Energies are from the valence-band top, and states are counted down to −12 eV. A shell may have gaps between its marks, so its centre is a mean and needn't be a level. Weight in a distant band can pull a mark far out, and the centre too.", "The shares of the highest filled and the lowest empty state are means over any states that are degenerate with them. Those within 0.3 eV can differ, since a flatter band nearby can outweigh that state.", "The rest of the states lies in shells that aren't named, such as most elements' outer s, or in no orbital, as between the atoms. Most metals' empty p shells aren't projected on, so their neighbours' counts and shares take in part of that weight.", "The d shells of La and Y are wide enough to take in part of the neighbours' states, so their weight in the filled states can be too high.", "The f shell of La is empty in the free atom, so its count is mixed in from other states, and its weight in the filled states depends much on the projection."], "caution": "The crystal's structure or ground state is in some doubt; see the notes after the results.", "structure": {"cell": {"a": 5.217}, "sites": [["La", "3c", 0, 0.5, 0.5], ["Y", "1a", 0, 0, 0], ["N", "1b", 0.5, 0.5, 0.5], ["N", "3d", 0.5, 0, 0]], "relaxed_in": "r²SCAN", "starting_structure": "a calculated one from the Alexandria database"}, "values": {"filled_shells": {"La 5d": {"electrons_per_atom": 1.5, "centre_eV": -1.91, "lower_mark_eV": -5.5, "upper_mark_eV": -0.8}, "La 4f": {"electrons_per_atom": 0.2, "centre_eV": -1.39, "lower_mark_eV": -5.0, "upper_mark_eV": -0.6}, "Y 4d": {"electrons_per_atom": 1.4, "centre_eV": -1.84, "lower_mark_eV": -4.9, "upper_mark_eV": -0.7}, "N 2p": {"electrons_per_atom": 4.0, "centre_eV": -1.6, "lower_mark_eV": -2.6, "upper_mark_eV": -0.6}}, "shares_within_0.3_eV_of_the_valence_band_top_percent": {"N 2p": 78, "La 5d": 7, "Y 4d": 3, "La 4f": 2, "the rest": 10}, "shares_within_0.3_eV_of_the_conduction_band_bottom_percent": {"La 5d": 65, "Y 4d": 22, "N 2p": 10, "La 4f": 2, "the rest": 1}, "shares_of_the_highest_filled_state_percent": {"N 2p": 87, "La 4f": 3, "the rest": 10}, "shares_of_the_lowest_empty_state_percent": {"La 5d": 74, "Y 4d": 25}}, "ground_state": {"method": "r²SCAN", "program": "our DFT code", "energy_above_hull_meV_per_atom": 74, "magnetic_order": "none"}, "notes_on_the_results": {"notes": ["The remaining notes are on the crystal's structure and ground state.", "In r²SCAN, a gap as narrow as this crystal's is often half the real one, or less."]}, "run_times": {"this_property": ["Our DFT code, r²SCAN single point with density of states (8 atoms, 6×6×6 k-mesh, 11×11×11 k-mesh for the density of states): 12 s on 4 vCPUs (Intel Xeon)."]}}